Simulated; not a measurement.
{"formula": "Rb3Ce2MgSe6", "space_group": "C2/m", "property": "orbital make-up of the electronic states", "method": {"name": "r²SCAN+rVV10, with Löwdin's projections of the states", "program": "our DFT code", "known_error": "In our tests on 61 crystals, our DFT code and VASP agreed within 0.05 eV on a centre and 1 point on a share nine times in ten, but another choice of orbitals often changes a share by 10 to 60% of itself, and typically moves a centre by 0.1 eV, or by 0.3 for an early metal's d and 0.7 for a metal's p."}, "notes": ["Our DFT code projects the states on free atoms' orbitals, made orthogonal by Löwdin's method, and our own script averages over energy, so counts and shares are approximate.", "A shell's centre is the mean energy of the middle 80% of its filled states, over all its element's atoms, and its marks are the means around their 10% and 90% points. Its count includes its share of the bonds, so a formally empty shell has one too.", "Energies are from the Fermi level, and states are counted down to −12 eV, or −17 for Rb 4p, Ce 5d and Se 4p. A shell may have gaps between its marks, so its centre is a mean and needn't be a level. Weight in a distant band can pull a mark far out, and the centre too.", "Densities of states are of both spins, and are converged to about 5%, except beside narrow peaks and in dips. Those at the Fermi level are averaged over about 0.1 eV, so beside a steep edge they take in its tail.", "The empty d shell of Rb isn't projected on, though those of Ca, Sr and Ba are. So the other atoms' figures take in part of that weight, and can read up to about a fifth higher than they would beside one of those three.", "Most metals' empty p shells aren't projected on, so their neighbours' counts and shares take in part of that weight.", "The d shell of Ce is wide enough to take in part of the neighbours' states, so its weight in the filled states and at the Fermi level can be too high.", "These states are calculated without spin–orbit coupling, which would split Ce 4f, Rb 4p and Se 4p.", "The remaining notes are on the crystal's structure and ground state.", "r²SCAN leaves the 4f electron of trivalent Ce at the Fermi level, which can make an insulator a metal. A partly filled 4f shell has several states in r²SCAN, and a calculation can end in one that is up to 0.1 eV per atom above the lowest.", "r²SCAN+rVV10 can give a metal moments that are too large, or that the real one lacks, and can choose the wrong order."], "caution": "The crystal's structure or ground state is in some doubt; see the notes after the results.", "structure": {"cell": {"a": 7.34, "b": 12.721, "c": 8.239, "beta": 107.33}, "sites": [["Rb", "2a", 0, 0, 0], ["Rb", "4g", 0, 0.333, 0], ["Ce", "4h", 0, 0.1666, 0.5], ["Mg", "2d", 0, 0.5, 0.5], ["Se", "4i", 0.2393, 0, 0.6962], ["Se", "8j", 0.2282, 0.3368, 0.6957]], "relaxed_in": "r²SCAN+rVV10", "starting_structure": "a calculated one from the Alexandria database"}, "values": {"filled_shells": {"Rb 4p": {"electrons_per_atom": 6.0, "centre_eV": -11.14, "lower_mark_eV": -11.6, "upper_mark_eV": -10.9}, "Ce 5d": {"electrons_per_atom": 2.0, "centre_eV": null, "lower_mark_eV": null, "upper_mark_eV": -1.7}, "Ce 4f": {"electrons_per_atom": 1.1, "centre_eV": -0.7, "lower_mark_eV": -1.8, "upper_mark_eV": 0.0}, "Se 4p": {"electrons_per_atom": 4.9, "centre_eV": -2.03, "lower_mark_eV": -3.2, "upper_mark_eV": -1.2}}, "states_at_the_fermi_level_per_eV_per_atom": 0.91, "mean_states_per_eV_per_atom_in_ranges_from_the_fermi_level": {"−1.5 to 0 eV": 0.64, "−0.3 to 0 eV": 0.28, "0 to 0.3 eV": 0.28, "0 to 1.5 eV": 1.36}, "shares_at_the_fermi_level_percent": {"Ce 4f": 100}, "states_at_the_fermi_level_per_eV_per_atom_of_its_element": {"Ce 5d": 0.004, "Ce 4f": 5.41, "Se 4p": 0.003}}, "ground_state": {"method": "r²SCAN+rVV10", "program": "our DFT code", "energy_above_hull_meV_per_atom": 20, "magnetic_order": "antiferromagnetic", "kind_of_order_is_decided_in_this_method": false}, "notes_on_the_results": {"notes": ["Part of Ce 5d lies far down, among the s bands, which pull its lower mark down to −11.7 eV, and can pull its centre too, which comes out at −3.36 eV, so neither is given as a value.", "Within 1.5 eV of the Fermi level the density of states, per eV and atom and averaged over about 0.1 eV, is highest (4.55) at +1.20 eV. It stays above half of that from +1.07 to +1.38 eV. Unaveraged, it is under 0.002, as in a gap or a very light band, from about −0.93 to −0.03 eV.", "The remaining notes are on the crystal's structure and ground state.", "The magnetic order is undecided, since the states that were compared may fill their orbitals differently.", "The ground state's Fermi level lies less than 0.1 eV above a gap of about 0.9 eV, with 2 electrons between them for every 24 atoms, and less than 0.1 eV below a gap of about 0.6 eV, with 2 holes between them for every 24 atoms."]}, "run_times": {"this_property": ["Our DFT code, r²SCAN+rVV10 single point with density of states (24 atoms, 75 k-points, 486-point k-mesh for the density of states, spin-polarised): 12 min on 16 vCPUs (Intel Xeon)."]}}